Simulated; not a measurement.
{"formula": "C12H16O3S", "space_group": "P2_1", "property": "refractive index and optical absorption", "method": {"name": "r²SCAN+rVV10 by independent particles, moved to HSE06's gap, without excitons, local fields, phonons or spin–orbit coupling", "program": "dft", "known_error": "In our tests on three crystals of molecules or rare-gas atoms the refractive index was 6 to 9% too high, partly because their relaxed cells are denser than the measured ones."}, "notes": ["Local fields, which are strong in a molecule or a molecular ion, would lower the index most along its bonds, and can halve the birefringence, though they hardly changed a carbonate's.", "The onsets rest on HSE06's gap, which is too narrow in such crystals, and leave out excitons, which lower a real edge and so take back much of that error, or reverse it. In our two tests, that gap lay 0.3 and 0.4 eV above the measured edge of absorption.", "Coordinates of k are in the reciprocal axes of the conventional cell.", "The remaining notes are on the crystal's structure and ground state.", "In a crystal of molecules, the gap in r²SCAN+rVV10 was typically 35 to 45% narrower than by G₀W₀ in our tests."], "structure": {"cell": {"a": 7.754, "b": 5.62, "c": 12.993, "beta": 100.46}, "sites": [["C", "2a", 0.0152, 0, 0.4062], ["C", "2a", 0.0785, 0.4233, 0.3091], ["C", "2a", 0.0925, 0.8438, 0.6948], ["C", "2a", 0.1252, 0.633, 0.6462], ["C", "2a", 0.1576, 0.9515, 0.1425], ["C", "2a", 0.1881, 0.0755, 0.4105], ["C", "2a", 0.2176, 0.2889, 0.361], ["C", "2a", 0.2448, 0.9686, 0.8928], ["C", "2a", 0.2795, 0.6811, 0.0422], ["C", "2a", 0.2827, 0.7131, 0.9268], ["C", "2a", 0.3395, 0.9318, 0.4665], ["C", "2a", 0.3473, 0.9041, 0.1902], ["H", "2a", -0.01, 0.8343, 0.4438], ["H", "2a", 0.1033, 0.5877, 0.2706], ["H", "2a", 0.0683, 0.9419, 0.1983], ["H", "2a", 0.1114, 0.0249, 0.8977], ["H", "2a", 0.1409, 0.1234, 0.1019], ["H", "2a", 0.1872, 0.5915, 0.8824], ["H", "2a", 0.2595, 0.5743, 0.6503], ["H", "2a", 0.2964, 0.4927, 0.0653], ["H", "2a", 0.3092, 0.7421, 0.4627], ["H", "2a", 0.3507, 0.3477, 0.3607], ["H", "2a", 0.3372, 0.0918, 0.9386], ["H", "2a", 0.3605, 0.7643, 0.2501], ["H", "2a", 0.3717, 0.9792, 0.5495], ["H", "2a", 0.4118, 0.6581, 0.9132], ["H", "2a", 0.4217, 0.0619, 0.2199], ["H", "2a", 0.457, 0.9618, 0.4329], ["O", "2a", 0.1177, 0.7605, 0.0689], ["O", "2a", 0.414, 0.8198, 0.1012], ["O", "2a", 0.4367, 0.9008, 0.7431], ["S", "2a", 0.2717, 0.0233, 0.759]], "relaxed_in": "r²SCAN+rVV10", "starting_structure": "a measured one from the Crystallography Open Database"}, "values": {"refractive_index_at_long_wavelengths": 1.71, "electronic_permittivity": 2.92, "refractive_index_at_589_nm": 1.74, "refractive_index_at_589_nm_by_polarisation": {"at 9° from c": 1.68, "along b": 1.73, "nearly perpendicular to the bc plane": 1.81}, "birefringence_at_long_wavelengths": 0.12, "birefringence_at_589_nm": 0.135, "abbe_number": 32, "onset_of_direct_absorption_at_1_per_μm_eV": 4.91, "onset_above_band_gap_eV": 0.0, "onset_of_direct_absorption_at_10_per_μm_eV": 4.92, "direct_absorption_at_589_nm_per_μm": 0, "efficiency_of_an_ideal_solar_cell_0.5_μm_thick_by_direct_absorption_percent": 0.0}, "ground_state": {"method": "r²SCAN+rVV10", "program": "dft", "energy_above_hull_meV_per_atom": 191, "magnetic_order": "none"}, "notes_on_the_results": {"notes": ["Every transition is moved up by 0.96 eV, which makes the least direct gap 4.91 eV, as in HSE06. That is also its band gap.", "The transition across r²SCAN+rVV10's least direct gap, at a point near k = (0.03, 0.44, 0.02), is weak: its Kane energy 2|p|²/m is 0.37 eV, as a mean over polarisations. Several states lie at each end, and the Kane energy is summed over those at one end. The first transition at that point whose mean Kane energy is 1 eV or more lies 0.21 eV higher. But absorption is strong just above that gap, so the transition across the least direct gap doesn't describe the edge.", "The polarisations' onsets lie close together: their spread, from where one reaches 1 per μm to where all do, is 0.02 eV.", "Up to 12 eV, the mean ε₂, smoothed by 0.1 eV, has peaks of 2.3 at 5.1 eV and 4.2 at 6.1 eV.", "The remaining notes are on the crystal's structure and ground state.", "Its volume ends 6% smaller than in the measured structure from which it began. The calculation leaves out thermal and zero-point expansion."]}, "run_times": {"this_property": ["HSE06 single point with band energies (64 atoms, 12 k-points, bands at 9 k-points): 55 s on 16 vCPUs (AMD EPYC).", "r²SCAN+rVV10 single point with independent-particle optics (64 atoms, 36 k-points, 18-point k-mesh for the optics, 231 bands, k·p interpolation between the k-points): 33 s on 16 vCPUs (AMD EPYC).", "r²SCAN+rVV10 single point with independent-particle optics (64 atoms, 36 k-points, 1 k-point for the optics, 93 empty bands): 34 s on 16 vCPUs (AMD EPYC).", "Together these used 33 vCPU-minutes."]}}